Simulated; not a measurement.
{"material": "amorphous Ta₀.₇Dy₀.₃O₂.₂ on GaN", "family": "amorphous insulators on GaN and silicon carbide", "design": {"channel": "GaN", "host": "Ta", "guest": "Dy", "share": 0.3, "nitrogen": 0}, "what": "one periodic stack of amorphous Ta₀.₇Dy₀.₃O₂.₂ and GaN(0001), with two interfaces", "formula": "Dy9Ga120Ta21H18N120O75", "method": "Quenched from the melt with the learned potential PET-MAD, and partly relaxed in r²SCAN (our DFT code) with the channel's inner planes held. The barriers use this stack's line-up, HSE06 edges for the channel, and dielectric-dependent PBE0 edges for the vibrating glass. The channel is two mirrored halves, whose backs are capped with hydrogen and face each other across a gap.", "check_against_measurements": {"summary": "Barriers for holes were compared with 18 photoemission values from three groups, mostly of simple oxides on GaN. A change of insulator within one group's values was 0.63 eV off, against 1.03 eV for predicting no change, but among the metal oxides alone it was hardly better than predicting no change. Barriers for electrons failed the same check (1.6 eV off, no better than no change), and oxynitrides, the interface's own dipole and the other properties are unchecked.", "properties": {"barrier for holes": {"bar": "missed, with an error in a change of 0.63 eV, where 0.5 was allowed and predicting no change gives 1.03", "least_change_taken_as_resolved": "0.65 eV"}}, "failed": {"barrier for electrons": "an error in a change of 1.63 eV, against a bar of 0.50 and 1.60 for predicting no change"}}, "caveats": ["The learned potential treated Dy as Y. DFT has Dy with its 4f shell in the core, so the edges leave out any 4f levels.", "The hybrid's gaps of these glasses can miss those of real films by about 2 eV either way. Silica's is 9.9 eV against a measured 8.9 (Afanas'ev and Stesmans, 2000), and MgO's barriers on GaN are 2.3 eV for holes and 0.1 for electrons, against a measured 1.2 and 2.8 (Supardan and colleagues, 2019)."], "caution": "Some of these results are doubtful; see the notes after them.", "against_photoemission": "This very pair wasn't compared. In the check's Ta₂O₅ on GaN, the insulator's conduction edge over the channel's valence edge is 0.78 eV above one group's measured value, and the barrier for holes is 0.44 eV above one group's measured value. This design may miss by another amount.", "quench_ps": 13.8, "barriers_ev": {"electrons": 1.641, "holes": 1.041}, "r2scan_gap_at_one_k_point_ev": 2.319, "largest_force_left_ev_angstrom": 0.085, "structure_from_learned_potential": {"lattice_angstrom": [[9.567, 5.524, 0.0], [-9.567, 5.524, 0.0], [0.0, 0.0, 45.648]], "sites_fractional": [["Ga", 0.9967, 0.4968, 0.6157], ["Ga", 0.1646, 0.8347, 0.6162], ["Ga", 0.0037, 0.0032, 0.6152], ["Ga", 0.1674, 0.3357, 0.6127], ["Ga", 0.3347, 0.6662, 0.6073], ["Ga", 0.3336, 0.17, 0.6146], ["Ga", 0.5102, 0.5013, 0.6162], ["Ga", 0.6661, 0.8291, 0.6154], ["Ga", 0.4955, 0.9959, 0.6116], ["Ga", 0.6634, 0.3255, 0.6163], ["Ga", 0.835, 0.6695, 0.6118], ["Ga", 0.8287, 0.161, 0.6173], ["N", 0.1656, 0.6653, 0.6014], ["N", 0.3289, 0.9993, 0.6009], ["N", 0.168, 0.1698, 0.5993], ["N", 0.3404, 0.5014, 0.6008], ["N", 0.5018, 0.8313, 0.5993], ["N", 0.5026, 0.3329, 0.6006], ["N", 0.6679, 0.6667, 0.5992], ["N", 0.8326, 0.9979, 0.6019], ["N", 0.666, 0.1627, 0.6001], ["N", 0.8303, 0.4961, 0.6014], ["N", 0.0033, 0.8374, 0.5998], ["N", 0.9953, 0.3306, 0.6018], ["Ga", 0.1646, 0.6667, 0.5575], ["Ga", 0.3319, 0.0002, 0.5579], ["Ga", 0.1669, 0.1663, 0.5574], ["Ga", 0.3351, 0.4986, 0.5572], ["Ga", 0.5023, 0.8344, 0.5565], ["Ga", 0.5008, 0.3333, 0.5582], ["Ga", 0.6663, 0.6665, 0.5574], ["Ga", 0.8336, 0.0001, 0.5587], ["Ga", 0.6677, 0.1673, 0.5578], ["Ga", 0.8319, 0.4985, 0.5582], ["Ga", 0.0008, 0.8349, 0.5576], ["Ga", 0.9982, 0.3323, 0.5584], ["N", 0.0, 0.5, 0.5437], ["N", 0.1667, 0.8333, 0.5437], ["N", 0.0, 0.0, 0.5437], ["N", 0.1667, 0.3333, 0.5437], ["N", 0.3333, 0.6667, 0.5437], ["N", 0.3333, 0.1667, 0.5437], ["N", 0.5, 0.5, 0.5437], ["N", 0.6667, 0.8333, 0.5437], ["N", 0.5, 0.0, 0.5437], ["N", 0.6667, 0.3333, 0.5437], ["N", 0.8333, 0.6667, 0.5437], ["N", 0.8333, 0.1667, 0.5437], ["Ga", 0.0, 0.5, 0.5009], ["Ga", 0.1667, 0.8333, 0.5009], ["Ga", 0.0, 0.0, 0.5009], ["Ga", 0.1667, 0.3333, 0.5009], ["Ga", 0.3333, 0.6667, 0.5009], ["Ga", 0.3333, 0.1667, 0.5009], ["Ga", 0.5, 0.5, 0.5009], ["Ga", 0.6667, 0.8333, 0.5009], ["Ga", 0.5, 0.0, 0.5009], ["Ga", 0.6667, 0.3333, 0.5009], ["Ga", 0.8333, 0.6667, 0.5009], ["Ga", 0.8333, 0.1667, 0.5009], ["N", 0.1667, 0.6667, 0.4868], ["N", 0.3333, 1.0, 0.4868], ["N", 0.1667, 0.1667, 0.4868], ["N", 0.3333, 0.5, 0.4868], ["N", 0.5, 0.8333, 0.4868], ["N", 0.5, 0.3333, 0.4868], ["N", 0.6667, 0.6667, 0.4868], ["N", 0.8333, 1.0, 0.4868], ["N", 0.6667, 0.1667, 0.4868], ["N", 0.8333, 0.5, 0.4868], ["N", 0.0, 0.8333, 0.4868], ["N", 1.0, 0.3333, 0.4868], ["Ga", 0.1667, 0.6667, 0.444], ["Ga", 0.3333, 1.0, 0.444], ["Ga", 0.1667, 0.1667, 0.444], ["Ga", 0.3333, 0.5, 0.444], ["Ga", 0.5, 0.8333, 0.444], ["Ga", 0.5, 0.3333, 0.444], ["Ga", 0.6667, 0.6667, 0.444], ["Ga", 0.8333, 1.0, 0.444], ["Ga", 0.6667, 0.1667, 0.444], ["Ga", 0.8333, 0.5, 0.444], ["Ga", 0.0, 0.8333, 0.444], ["Ga", 1.0, 0.3333, 0.444], ["N", 0.0, 0.5, 0.4299], ["N", 0.1667, 0.8333, 0.4299], ["N", 0.0, 0.0, 0.4299], ["N", 0.1667, 0.3333, 0.4299], ["N", 0.3333, 0.6667, 0.4299], ["N", 0.3333, 0.1667, 0.4299], ["N", 0.5, 0.5, 0.4299], ["N", 0.6667, 0.8333, 0.4299], ["N", 0.5, 0.0, 0.4299], ["N", 0.6667, 0.3333, 0.4299], ["N", 0.8333, 0.6667, 0.4299], ["N", 0.8333, 0.1667, 0.4299], ["Ga", 0.0, 0.5, 0.3871], ["Ga", 0.1667, 0.8333, 0.3871], ["Ga", 0.0, 0.0, 0.3871], ["Ga", 0.1667, 0.3333, 0.3871], ["Ga", 0.3333, 0.6667, 0.3871], ["Ga", 0.3333, 0.1667, 0.3871], ["Ga", 0.5, 0.5, 0.3871], ["Ga", 0.6667, 0.8333, 0.3871], ["Ga", 0.5, 0.0, 0.3871], ["Ga", 0.6667, 0.3333, 0.3871], ["Ga", 0.8333, 0.6667, 0.3871], ["Ga", 0.8333, 0.1667, 0.3871], ["N", 0.1667, 0.6667, 0.373], ["N", 0.3333, 1.0, 0.373], ["N", 0.1667, 0.1667, 0.373], ["N", 0.3333, 0.5, 0.373], ["N", 0.5, 0.8333, 0.373], ["N", 0.5, 0.3333, 0.373], ["N", 0.6667, 0.6667, 0.373], ["N", 0.8333, 1.0, 0.373], ["N", 0.6667, 0.1667, 0.373], ["N", 0.8333, 0.5, 0.373], ["N", 0.0, 0.8333, 0.373], ["N", 1.0, 0.3333, 0.373], ["H", 0.3333, 1.0, 0.3507], ["H", 0.1667, 0.1667, 0.3507], ["H", 0.3333, 0.5, 0.3507], ["H", 0.5, 0.8333, 0.3507], ["H", 0.6667, 0.6667, 0.3507], ["H", 0.6667, 0.1667, 0.3507], ["H", 0.8333, 0.5, 0.3507], ["H", 0.0, 0.8333, 0.3507], ["H", 1.0, 0.3333, 0.3507], ["Ga", 0.9978, 0.502, 0.0002], ["Ga", 0.1638, 0.8359, 0.0004], ["Ga", 0.9967, 0.0042, 0.0029], ["Ga", 0.1729, 0.3399, 0.9978], ["Ga", 0.3301, 0.6714, 0.0011], ["Ga", 0.3245, 0.1615, 0.9991], ["Ga", 0.5008, 0.504, 0.0003], ["Ga", 0.6668, 0.8353, 0.001], ["Ga", 0.4986, 0.0003, 0.9978], ["Ga", 0.6631, 0.3356, 0.9979], ["Ga", 0.8314, 0.6671, 0.002], ["Ga", 0.832, 0.1674, 0.0011], ["N", 0.1625, 0.6692, 0.0146], ["N", 0.3332, 0.9996, 0.0137], ["N", 0.1655, 0.172, 0.0142], ["N", 0.3342, 0.5057, 0.0138], ["N", 0.5002, 0.8369, 0.014], ["N", 0.4941, 0.3312, 0.0127], ["N", 0.6652, 0.6693, 0.015], ["N", 0.83, 0.002, 0.0155], ["N", 0.6639, 0.1688, 0.0127], ["N", 0.8289, 0.4977, 0.0145], ["N", 0.9977, 0.836, 0.0148], ["N", 0.0029, 0.3347, 0.0128], ["Ga", 0.166, 0.667, 0.057], ["Ga", 0.3339, 1.0, 0.0564], ["Ga", 0.1675, 0.1684, 0.0568], ["Ga", 0.3334, 0.5005, 0.0566], ["Ga", 0.5002, 0.8344, 0.0567], ["Ga", 0.4995, 0.3328, 0.056], ["Ga", 0.6663, 0.667, 0.0573], ["Ga", 0.8326, 0.0001, 0.0577], ["Ga", 0.6656, 0.1669, 0.0561], ["Ga", 0.8325, 0.4989, 0.0569], ["Ga", 1.0, 0.8333, 0.0573], ["Ga", 0.0013, 0.3336, 0.0562], ["N", 0.0, 0.5, 0.0709], ["N", 0.1667, 0.8333, 0.0709], ["N", 0.0, 0.0, 0.0709], ["N", 0.1667, 0.3333, 0.0709], ["N", 0.3333, 0.6667, 0.0709], ["N", 0.3333, 0.1667, 0.0709], ["N", 0.5, 0.5, 0.0709], ["N", 0.6667, 0.8333, 0.0709], ["N", 0.5, 0.0, 0.0709], ["N", 0.6667, 0.3333, 0.0709], ["N", 0.8333, 0.6667, 0.0709], ["N", 0.8333, 0.1667, 0.0709], ["Ga", 0.0, 0.5, 0.1138], ["Ga", 0.1667, 0.8333, 0.1138], ["Ga", 0.0, 0.0, 0.1138], ["Ga", 0.1667, 0.3333, 0.1138], ["Ga", 0.3333, 0.6667, 0.1138], ["Ga", 0.3333, 0.1667, 0.1138], ["Ga", 0.5, 0.5, 0.1138], ["Ga", 0.6667, 0.8333, 0.1138], ["Ga", 0.5, 0.0, 0.1138], ["Ga", 0.6667, 0.3333, 0.1138], ["Ga", 0.8333, 0.6667, 0.1138], ["Ga", 0.8333, 0.1667, 0.1138], ["N", 0.1667, 0.6667, 0.1278], ["N", 0.3333, 1.0, 0.1278], ["N", 0.1667, 0.1667, 0.1278], ["N", 0.3333, 0.5, 0.1278], ["N", 0.5, 0.8333, 0.1278], ["N", 0.5, 0.3333, 0.1278], ["N", 0.6667, 0.6667, 0.1278], ["N", 0.8333, 1.0, 0.1278], ["N", 0.6667, 0.1667, 0.1278], ["N", 0.8333, 0.5, 0.1278], ["N", 0.0, 0.8333, 0.1278], ["N", 1.0, 0.3333, 0.1278], ["Ga", 0.1667, 0.6667, 0.1707], ["Ga", 0.3333, 1.0, 0.1707], ["Ga", 0.1667, 0.1667, 0.1707], ["Ga", 0.3333, 0.5, 0.1707], ["Ga", 0.5, 0.8333, 0.1707], ["Ga", 0.5, 0.3333, 0.1707], ["Ga", 0.6667, 0.6667, 0.1707], ["Ga", 0.8333, 1.0, 0.1707], ["Ga", 0.6667, 0.1667, 0.1707], ["Ga", 0.8333, 0.5, 0.1707], ["Ga", 0.0, 0.8333, 0.1707], ["Ga", 1.0, 0.3333, 0.1707], ["N", 0.0, 0.5, 0.1847], ["N", 0.1667, 0.8333, 0.1847], ["N", 0.0, 0.0, 0.1847], ["N", 0.1667, 0.3333, 0.1847], ["N", 0.3333, 0.6667, 0.1847], ["N", 0.3333, 0.1667, 0.1847], ["N", 0.5, 0.5, 0.1847], ["N", 0.6667, 0.8333, 0.1847], ["N", 0.5, 0.0, 0.1847], ["N", 0.6667, 0.3333, 0.1847], ["N", 0.8333, 0.6667, 0.1847], ["N", 0.8333, 0.1667, 0.1847], ["Ga", 0.0, 0.5, 0.2276], ["Ga", 0.1667, 0.8333, 0.2276], ["Ga", 0.0, 0.0, 0.2276], ["Ga", 0.1667, 0.3333, 0.2276], ["Ga", 0.3333, 0.6667, 0.2276], ["Ga", 0.3333, 0.1667, 0.2276], ["Ga", 0.5, 0.5, 0.2276], ["Ga", 0.6667, 0.8333, 0.2276], ["Ga", 0.5, 0.0, 0.2276], ["Ga", 0.6667, 0.3333, 0.2276], ["Ga", 0.8333, 0.6667, 0.2276], ["Ga", 0.8333, 0.1667, 0.2276], ["N", 0.1667, 0.6667, 0.2416], ["N", 0.3333, 1.0, 0.2416], ["N", 0.1667, 0.1667, 0.2416], ["N", 0.3333, 0.5, 0.2416], ["N", 0.5, 0.8333, 0.2416], ["N", 0.5, 0.3333, 0.2416], ["N", 0.6667, 0.6667, 0.2416], ["N", 0.8333, 1.0, 0.2416], ["N", 0.6667, 0.1667, 0.2416], ["N", 0.8333, 0.5, 0.2416], ["N", 0.0, 0.8333, 0.2416], ["N", 1.0, 0.3333, 0.2416], ["H", 0.3333, 1.0, 0.2639], ["H", 0.1667, 0.1667, 0.2639], ["H", 0.3333, 0.5, 0.2639], ["H", 0.5, 0.8333, 0.2639], ["H", 0.6667, 0.6667, 0.2639], ["H", 0.6667, 0.1667, 0.2639], ["H", 0.8333, 0.5, 0.2639], ["H", 0.0, 0.8333, 0.2639], ["H", 1.0, 0.3333, 0.2639], ["O", 0.2348, 0.3548, 0.7825], ["O", 0.6805, 0.0651, 0.8468], ["Dy", 0.4745, 0.7759, 0.7566], ["Ta", 0.4955, 0.1349, 0.7459], ["O", 0.799, 0.649, 0.8543], ["Ta", 0.0701, 0.3327, 0.8829], ["O", 0.9818, 0.0113, 0.9624], ["O", 0.477, 0.9564, 0.6511], ["O", 0.2402, 0.0097, 0.8194], ["O", 0.8329, 0.5115, 0.914], ["O", 0.6126, 0.305, 0.8441], ["O", 0.7043, 0.8548, 0.7524], ["O", 0.2308, 0.3736, 0.9579], ["O", 0.0705, 0.6809, 0.7139], ["Ta", 0.6101, 0.0899, 0.6748], ["O", 0.1362, 0.8413, 0.9598], ["O", 0.333, 0.2007, 0.6541], ["O", 0.8776, 0.7277, 0.7484], ["O", 0.2544, 0.6384, 0.7444], ["O", 0.835, 0.4585, 0.8111], ["Ta", 0.8447, 0.3119, 0.7741], ["Dy", 0.8535, 0.3367, 0.9305], ["O", 0.8115, 0.9107, 0.8601], ["Ta", 0.093, 0.8301, 0.82], ["Ta", 0.3116, 0.4773, 0.8128], ["O", 0.0573, 0.4857, 0.7856], ["O", 0.6764, 0.8606, 0.9605], ["O", 0.9961, 0.5034, 0.9606], ["Dy", 0.2286, 0.1148, 0.8603], ["O", 0.6564, 0.2146, 0.9036], ["Ta", 0.8632, 0.8661, 0.7701], ["O", 0.494, 0.3792, 0.9155], ["O", 0.087, 0.6646, 0.8373], ["O", 0.3306, 0.8263, 0.9101], ["O", 0.8565, 0.7009, 0.6518], ["Ta", 0.9927, 0.4696, 0.828], ["Ta", 0.0904, 0.6309, 0.754], ["O", 0.8783, 0.4827, 0.7508], ["O", 0.0535, 0.8946, 0.858], ["O", 0.4298, 0.6339, 0.9187], ["Ta", 0.6959, 0.5311, 0.9332], ["O", 0.6438, 0.541, 0.7767], ["Dy", 0.4501, 0.1553, 0.9279], ["Dy", 0.2004, 0.2195, 0.7458], ["O", 0.8757, 0.2147, 0.7467], ["O", 0.8102, 0.6493, 0.9625], ["Ta", 0.1759, 0.2132, 0.6736], ["O", 0.1315, 0.8046, 0.6556], ["Ta", 0.7091, 0.6913, 0.6793], ["O", 0.649, 0.2196, 0.7748], ["O", 0.455, 0.9556, 0.7559], ["O", 0.6025, 0.5892, 0.7152], ["Ta", 0.3695, 0.4495, 0.929], ["Ta", 0.8089, 0.0063, 0.9346], ["Ta", 0.8515, 0.0709, 0.8362], ["O", 0.6471, 0.9465, 0.9122], ["Ta", 0.5986, 0.1626, 0.8654], ["O", 0.0406, 0.1721, 0.8527], ["Dy", 0.5195, 0.3401, 0.6856], ["O", 0.183, 0.3598, 0.6527], ["O", 0.1706, 0.4555, 0.8416], ["O", 0.3248, 0.7066, 0.9618], ["O", 0.7183, 0.6787, 0.908], ["O", 0.5194, 0.5151, 0.9599], ["O", 0.4919, 0.126, 0.703], ["O", 0.017, 0.7984, 0.9105], ["O", 0.6048, 0.3462, 0.7319], ["O", 0.1351, 0.773, 0.7807], ["O", 0.4926, 0.9932, 0.9564], ["Dy", 0.6586, 0.4971, 0.8231], ["O", 0.9847, 0.5123, 0.6561], ["O", 0.2207, 0.0792, 0.9077], ["O", 0.3187, 0.2862, 0.705], ["O", 0.0873, 0.4776, 0.9065], ["O", 0.9993, 0.0226, 0.7524], ["O", 0.8972, 0.2511, 0.8101], ["O", 0.5611, 0.5103, 0.6549], ["O", 0.6358, 0.2706, 0.6556], ["O", 0.245, 0.3472, 0.8947], ["O", 0.4275, 0.426, 0.8311], ["O", 0.0405, 0.0504, 0.6539], ["Ta", 0.868, 0.7939, 0.8804], ["Ta", 0.718, 0.5402, 0.7404], ["O", 0.7871, 0.134, 0.6571], ["O", 0.6372, 0.9989, 0.7061], ["O", 0.8343, 0.8499, 0.6982], ["O", 0.8319, 0.9789, 0.8023], ["Ta", 0.4608, 0.8224, 0.9331], ["Dy", 0.1073, 0.6697, 0.9281], ["Dy", 0.8445, 0.038, 0.7151], ["O", 0.0606, 0.1923, 0.7063], ["O", 0.3414, 0.1411, 0.7568], ["O", 0.9274, 0.9582, 0.9123], ["O", 0.2827, 0.1182, 0.9599], ["Ta", 0.9866, 0.6563, 0.6767], ["O", 0.9268, 0.8062, 0.8044], ["O", 0.9276, 0.1954, 0.9075], ["O", 0.644, 0.7847, 0.6543], ["Ta", 0.0939, 0.964, 0.9361], ["O", 0.4187, 0.6546, 0.7974], ["O", 0.8269, 0.1557, 0.9599], ["O", 0.9194, 0.3558, 0.8621], ["O", 0.4115, 0.0818, 0.875], ["O", 0.7974, 0.566, 0.6961], ["O", 0.6561, 0.338, 0.9568]]}, "structure_after_r2scan": {"lattice_angstrom": [[9.567, 5.524, 0.0], [-9.567, 5.524, 0.0], [0.0, 0.0, 45.648]], "sites_fractional": [["Ga", 0.997, 0.4959, 0.6154], ["Ga", 0.1646, 0.8334, 0.616], ["Ga", 0.0046, 0.0019, 0.6151], ["Ga", 0.1674, 0.3339, 0.6138], ["Ga", 0.3354, 0.6659, 0.6082], ["Ga", 0.3343, 0.1695, 0.6153], ["Ga", 0.5105, 0.4999, 0.6166], ["Ga", 0.6666, 0.8284, 0.6152], ["Ga", 0.4965, 0.9964, 0.6122], ["Ga", 0.6634, 0.3243, 0.6168], ["Ga", 0.8352, 0.6681, 0.6116], ["Ga", 0.8296, 0.1612, 0.6164], ["N", 0.1661, 0.6644, 0.6012], ["N", 0.3296, 0.9988, 0.6012], ["N", 0.169, 0.1695, 0.5996], ["N", 0.3398, 0.5002, 0.6015], ["N", 0.5021, 0.8314, 0.5996], ["N", 0.5028, 0.332, 0.6008], ["N", 0.6679, 0.6655, 0.5992], ["N", 0.8336, 0.9972, 0.6018], ["N", 0.6659, 0.1623, 0.5999], ["N", 0.8304, 0.4949, 0.6013], ["N", 0.0033, 0.836, 0.5997], ["N", 0.9973, 0.3305, 0.6017], ["Ga", 0.1649, 0.6666, 0.5575], ["Ga", 0.3321, 0.0004, 0.5582], ["Ga", 0.1671, 0.1665, 0.5577], ["Ga", 0.3349, 0.4983, 0.5576], ["Ga", 0.5022, 0.8345, 0.5568], ["Ga", 0.5008, 0.3331, 0.5584], ["Ga", 0.6663, 0.6664, 0.5574], ["Ga", 0.8337, 0.9999, 0.5587], ["Ga", 0.6674, 0.1673, 0.5578], ["Ga", 0.8317, 0.4982, 0.5583], ["Ga", 0.0008, 0.8347, 0.5576], ["Ga", 0.9988, 0.3323, 0.5584], ["N", 0.0, 0.5, 0.5437], ["N", 0.1667, 0.8333, 0.5437], ["N", 0.0, 0.0, 0.5437], ["N", 0.1667, 0.3333, 0.5437], ["N", 0.3333, 0.6667, 0.5437], ["N", 0.3333, 0.1667, 0.5437], ["N", 0.5, 0.5, 0.5437], ["N", 0.6667, 0.8333, 0.5437], ["N", 0.5, 0.0, 0.5437], ["N", 0.6667, 0.3333, 0.5437], ["N", 0.8333, 0.6667, 0.5437], ["N", 0.8333, 0.1667, 0.5437], ["Ga", 0.0, 0.5, 0.5009], ["Ga", 0.1667, 0.8333, 0.5009], ["Ga", 0.0, 0.0, 0.5009], ["Ga", 0.1667, 0.3333, 0.5009], ["Ga", 0.3333, 0.6667, 0.5009], ["Ga", 0.3333, 0.1667, 0.5009], ["Ga", 0.5, 0.5, 0.5009], ["Ga", 0.6667, 0.8333, 0.5009], ["Ga", 0.5, 0.0, 0.5009], ["Ga", 0.6667, 0.3333, 0.5009], ["Ga", 0.8333, 0.6667, 0.5009], ["Ga", 0.8333, 0.1667, 0.5009], ["N", 0.1667, 0.6667, 0.4868], ["N", 0.3333, 1.0, 0.4868], ["N", 0.1667, 0.1667, 0.4868], ["N", 0.3333, 0.5, 0.4868], ["N", 0.5, 0.8333, 0.4868], ["N", 0.5, 0.3333, 0.4868], ["N", 0.6667, 0.6667, 0.4868], ["N", 0.8333, 1.0, 0.4868], ["N", 0.6667, 0.1667, 0.4868], ["N", 0.8333, 0.5, 0.4868], ["N", 0.0, 0.8333, 0.4868], ["N", 1.0, 0.3333, 0.4868], ["Ga", 0.1667, 0.6667, 0.444], ["Ga", 0.3333, 1.0, 0.444], ["Ga", 0.1667, 0.1667, 0.444], ["Ga", 0.3333, 0.5, 0.444], ["Ga", 0.5, 0.8333, 0.444], ["Ga", 0.5, 0.3333, 0.444], ["Ga", 0.6667, 0.6667, 0.444], ["Ga", 0.8333, 1.0, 0.444], ["Ga", 0.6667, 0.1667, 0.444], ["Ga", 0.8333, 0.5, 0.444], ["Ga", 0.0, 0.8333, 0.444], ["Ga", 1.0, 0.3333, 0.444], ["N", 0.0, 0.5, 0.4299], ["N", 0.1667, 0.8333, 0.4299], ["N", 0.0, 0.0, 0.4299], ["N", 0.1667, 0.3333, 0.4299], ["N", 0.3333, 0.6667, 0.4299], ["N", 0.3333, 0.1667, 0.4299], ["N", 0.5, 0.5, 0.4299], ["N", 0.6667, 0.8333, 0.4299], ["N", 0.5, 0.0, 0.4299], ["N", 0.6667, 0.3333, 0.4299], ["N", 0.8333, 0.6667, 0.4299], ["N", 0.8333, 0.1667, 0.4299], ["Ga", 0.0, 0.5, 0.3871], ["Ga", 0.1667, 0.8333, 0.3871], ["Ga", 0.0, 0.0, 0.3871], ["Ga", 0.1667, 0.3333, 0.3871], ["Ga", 0.3333, 0.6667, 0.3871], ["Ga", 0.3333, 0.1667, 0.3871], ["Ga", 0.5, 0.5, 0.3871], ["Ga", 0.6667, 0.8333, 0.3871], ["Ga", 0.5, 0.0, 0.3871], ["Ga", 0.6667, 0.3333, 0.3871], ["Ga", 0.8333, 0.6667, 0.3871], ["Ga", 0.8333, 0.1667, 0.3871], ["N", 0.1667, 0.6667, 0.373], ["N", 0.3333, 1.0, 0.373], ["N", 0.1667, 0.1667, 0.373], ["N", 0.3333, 0.5, 0.373], ["N", 0.5, 0.8333, 0.373], ["N", 0.5, 0.3333, 0.373], ["N", 0.6667, 0.6667, 0.373], ["N", 0.8333, 1.0, 0.373], ["N", 0.6667, 0.1667, 0.373], ["N", 0.8333, 0.5, 0.373], ["N", 0.0, 0.8333, 0.373], ["N", 1.0, 0.3333, 0.373], ["H", 0.3333, 1.0, 0.3507], ["H", 0.1667, 0.1667, 0.3507], ["H", 0.3333, 0.5, 0.3507], ["H", 0.5, 0.8333, 0.3507], ["H", 0.6667, 0.6667, 0.3507], ["H", 0.6667, 0.1667, 0.3507], ["H", 0.8333, 0.5, 0.3507], ["H", 0.0, 0.8333, 0.3507], ["H", 1.0, 0.3333, 0.3507], ["Ga", 0.9994, 0.5011, 0.0004], ["Ga", 0.1652, 0.8351, 0.0007], ["Ga", 0.9986, 0.004, 0.0032], ["Ga", 0.1746, 0.3395, 0.9978], ["Ga", 0.3318, 0.6712, 0.0011], ["Ga", 0.3267, 0.1614, 0.9991], ["Ga", 0.5021, 0.5036, 0.0003], ["Ga", 0.6682, 0.8347, 0.0012], ["Ga", 0.4996, 0.9995, 0.9976], ["Ga", 0.6651, 0.3351, 0.9979], ["Ga", 0.8325, 0.6664, 0.0022], ["Ga", 0.8335, 0.1667, 0.0011], ["N", 0.1641, 0.6687, 0.0147], ["N", 0.3347, 0.9992, 0.0137], ["N", 0.1677, 0.172, 0.0142], ["N", 0.3358, 0.5054, 0.0138], ["N", 0.5018, 0.8369, 0.014], ["N", 0.4962, 0.3311, 0.0127], ["N", 0.6663, 0.6687, 0.015], ["N", 0.8317, 0.0016, 0.0156], ["N", 0.6652, 0.168, 0.0127], ["N", 0.8307, 0.4972, 0.0146], ["N", 0.9991, 0.8356, 0.0149], ["N", 0.0044, 0.3338, 0.0129], ["Ga", 0.1661, 0.667, 0.057], ["Ga", 0.3342, 1.0, 0.0564], ["Ga", 0.1678, 0.1686, 0.0568], ["Ga", 0.3335, 0.5005, 0.0566], ["Ga", 0.5003, 0.8345, 0.0566], ["Ga", 0.4997, 0.3327, 0.056], ["Ga", 0.6663, 0.667, 0.0573], ["Ga", 0.8327, 0.0001, 0.0577], ["Ga", 0.6657, 0.1668, 0.056], ["Ga", 0.8326, 0.4987, 0.0569], ["Ga", 0.0001, 0.8333, 0.0574], ["Ga", 0.0015, 0.3335, 0.0562], ["N", 0.0, 0.5, 0.0709], ["N", 0.1667, 0.8333, 0.0709], ["N", 0.0, 0.0, 0.0709], ["N", 0.1667, 0.3333, 0.0709], ["N", 0.3333, 0.6667, 0.0709], ["N", 0.3333, 0.1667, 0.0709], ["N", 0.5, 0.5, 0.0709], ["N", 0.6667, 0.8333, 0.0709], ["N", 0.5, 0.0, 0.0709], ["N", 0.6667, 0.3333, 0.0709], ["N", 0.8333, 0.6667, 0.0709], ["N", 0.8333, 0.1667, 0.0709], ["Ga", 0.0, 0.5, 0.1138], ["Ga", 0.1667, 0.8333, 0.1138], ["Ga", 0.0, 0.0, 0.1138], ["Ga", 0.1667, 0.3333, 0.1138], ["Ga", 0.3333, 0.6667, 0.1138], ["Ga", 0.3333, 0.1667, 0.1138], ["Ga", 0.5, 0.5, 0.1138], ["Ga", 0.6667, 0.8333, 0.1138], ["Ga", 0.5, 0.0, 0.1138], ["Ga", 0.6667, 0.3333, 0.1138], ["Ga", 0.8333, 0.6667, 0.1138], ["Ga", 0.8333, 0.1667, 0.1138], ["N", 0.1667, 0.6667, 0.1278], ["N", 0.3333, 1.0, 0.1278], ["N", 0.1667, 0.1667, 0.1278], ["N", 0.3333, 0.5, 0.1278], ["N", 0.5, 0.8333, 0.1278], ["N", 0.5, 0.3333, 0.1278], ["N", 0.6667, 0.6667, 0.1278], ["N", 0.8333, 1.0, 0.1278], ["N", 0.6667, 0.1667, 0.1278], ["N", 0.8333, 0.5, 0.1278], ["N", 0.0, 0.8333, 0.1278], ["N", 1.0, 0.3333, 0.1278], ["Ga", 0.1667, 0.6667, 0.1707], ["Ga", 0.3333, 1.0, 0.1707], ["Ga", 0.1667, 0.1667, 0.1707], ["Ga", 0.3333, 0.5, 0.1707], ["Ga", 0.5, 0.8333, 0.1707], ["Ga", 0.5, 0.3333, 0.1707], ["Ga", 0.6667, 0.6667, 0.1707], ["Ga", 0.8333, 1.0, 0.1707], ["Ga", 0.6667, 0.1667, 0.1707], ["Ga", 0.8333, 0.5, 0.1707], ["Ga", 0.0, 0.8333, 0.1707], ["Ga", 1.0, 0.3333, 0.1707], ["N", 0.0, 0.5, 0.1847], ["N", 0.1667, 0.8333, 0.1847], ["N", 0.0, 0.0, 0.1847], ["N", 0.1667, 0.3333, 0.1847], ["N", 0.3333, 0.6667, 0.1847], ["N", 0.3333, 0.1667, 0.1847], ["N", 0.5, 0.5, 0.1847], ["N", 0.6667, 0.8333, 0.1847], ["N", 0.5, 0.0, 0.1847], ["N", 0.6667, 0.3333, 0.1847], ["N", 0.8333, 0.6667, 0.1847], ["N", 0.8333, 0.1667, 0.1847], ["Ga", 0.0, 0.5, 0.2276], ["Ga", 0.1667, 0.8333, 0.2276], ["Ga", 0.0, 0.0, 0.2276], ["Ga", 0.1667, 0.3333, 0.2276], ["Ga", 0.3333, 0.6667, 0.2276], ["Ga", 0.3333, 0.1667, 0.2276], ["Ga", 0.5, 0.5, 0.2276], ["Ga", 0.6667, 0.8333, 0.2276], ["Ga", 0.5, 0.0, 0.2276], ["Ga", 0.6667, 0.3333, 0.2276], ["Ga", 0.8333, 0.6667, 0.2276], ["Ga", 0.8333, 0.1667, 0.2276], ["N", 0.1667, 0.6667, 0.2416], ["N", 0.3333, 1.0, 0.2416], ["N", 0.1667, 0.1667, 0.2416], ["N", 0.3333, 0.5, 0.2416], ["N", 0.5, 0.8333, 0.2416], ["N", 0.5, 0.3333, 0.2416], ["N", 0.6667, 0.6667, 0.2416], ["N", 0.8333, 1.0, 0.2416], ["N", 0.6667, 0.1667, 0.2416], ["N", 0.8333, 0.5, 0.2416], ["N", 0.0, 0.8333, 0.2416], ["N", 1.0, 0.3333, 0.2416], ["H", 0.3333, 1.0, 0.2639], ["H", 0.1667, 0.1667, 0.2639], ["H", 0.3333, 0.5, 0.2639], ["H", 0.5, 0.8333, 0.2639], ["H", 0.6667, 0.6667, 0.2639], ["H", 0.6667, 0.1667, 0.2639], ["H", 0.8333, 0.5, 0.2639], ["H", 0.0, 0.8333, 0.2639], ["H", 1.0, 0.3333, 0.2639], ["O", 0.2504, 0.355, 0.7811], ["O", 0.6827, 0.0633, 0.8469], ["Dy", 0.4783, 0.774, 0.7555], ["Ta", 0.5062, 0.1401, 0.7485], ["O", 0.8046, 0.6424, 0.8562], ["Ta", 0.0734, 0.3265, 0.8829], ["O", 0.9868, 0.0113, 0.9628], ["O", 0.4795, 0.9609, 0.6518], ["O", 0.2454, 0.004, 0.8207], ["O", 0.8419, 0.5126, 0.9149], ["O", 0.6224, 0.3123, 0.8438], ["O", 0.7063, 0.8449, 0.7525], ["O", 0.233, 0.3724, 0.958], ["O", 0.0737, 0.6733, 0.7128], ["Ta", 0.6193, 0.0895, 0.6752], ["O", 0.1372, 0.8376, 0.9603], ["O", 0.3358, 0.1982, 0.6549], ["O", 0.9027, 0.7324, 0.7464], ["O", 0.2568, 0.6412, 0.7442], ["O", 0.8475, 0.4612, 0.8111], ["Ta", 0.8479, 0.3115, 0.7749], ["Dy", 0.8587, 0.3338, 0.9305], ["O", 0.8117, 0.9052, 0.8616], ["Ta", 0.1, 0.8239, 0.8213], ["Ta", 0.3221, 0.4798, 0.8114], ["O", 0.0605, 0.4809, 0.7844], ["O", 0.6798, 0.8581, 0.9608], ["O", 0.9998, 0.4997, 0.9609], ["Dy", 0.2281, 0.1077, 0.8608], ["O", 0.6631, 0.2188, 0.903], ["Ta", 0.856, 0.8407, 0.7719], ["O", 0.499, 0.3773, 0.916], ["O", 0.0981, 0.661, 0.8386], ["O", 0.3309, 0.8227, 0.91], ["O", 0.8548, 0.6939, 0.6517], ["Ta", 0.0036, 0.4671, 0.828], ["Ta", 0.0919, 0.6306, 0.7539], ["O", 0.8789, 0.4813, 0.7508], ["O", 0.0558, 0.8897, 0.8587], ["O", 0.4306, 0.6303, 0.9188], ["Ta", 0.6996, 0.5263, 0.9335], ["O", 0.6825, 0.5946, 0.7767], ["Dy", 0.4534, 0.1528, 0.927], ["Dy", 0.1981, 0.2005, 0.7472], ["O", 0.8619, 0.2083, 0.7461], ["O", 0.8114, 0.6452, 0.9629], ["Ta", 0.1738, 0.2018, 0.6747], ["O", 0.1317, 0.8, 0.6553], ["Ta", 0.7091, 0.6902, 0.6785], ["O", 0.6523, 0.2291, 0.7783], ["O", 0.4783, 0.9643, 0.7569], ["O", 0.6074, 0.5914, 0.7147], ["Ta", 0.3723, 0.4466, 0.9292], ["Ta", 0.8111, 0.0032, 0.9348], ["Ta", 0.85, 0.0615, 0.8366], ["O", 0.6486, 0.9451, 0.9126], ["Ta", 0.6054, 0.1676, 0.8648], ["O", 0.0402, 0.1649, 0.8528], ["Dy", 0.5218, 0.3393, 0.6871], ["O", 0.1779, 0.3476, 0.654], ["O", 0.178, 0.449, 0.8403], ["O", 0.3275, 0.7057, 0.9619], ["O", 0.7196, 0.6749, 0.9088], ["O", 0.5213, 0.5122, 0.96], ["O", 0.5221, 0.1411, 0.7058], ["O", 0.0189, 0.7954, 0.9111], ["O", 0.5987, 0.3561, 0.7366], ["O", 0.1405, 0.7696, 0.7816], ["O", 0.494, 0.9918, 0.9562], ["Dy", 0.6766, 0.5074, 0.8222], ["O", 0.9845, 0.5069, 0.6559], ["O", 0.2254, 0.0734, 0.9079], ["O", 0.3169, 0.2718, 0.7063], ["O", 0.0881, 0.4718, 0.9063], ["O", 0.993, 0.0073, 0.7562], ["O", 0.9019, 0.2461, 0.8095], ["O", 0.5594, 0.5068, 0.6552], ["O", 0.6352, 0.2704, 0.6559], ["O", 0.248, 0.3412, 0.8946], ["O", 0.4484, 0.4423, 0.8288], ["O", 0.0451, 0.0406, 0.6539], ["Ta", 0.8706, 0.7894, 0.8816], ["Ta", 0.7308, 0.5488, 0.7397], ["O", 0.7914, 0.1386, 0.6559], ["O", 0.6392, 0.983, 0.704], ["O", 0.8372, 0.8474, 0.6972], ["O", 0.8257, 0.9613, 0.8038], ["Ta", 0.4618, 0.8204, 0.9328], ["Dy", 0.1073, 0.6645, 0.9281], ["Dy", 0.8413, 0.0238, 0.7197], ["O", 0.0575, 0.1717, 0.7078], ["O", 0.3406, 0.1254, 0.7579], ["O", 0.9312, 0.9553, 0.913], ["O", 0.287, 0.1169, 0.9599], ["Ta", 0.9881, 0.6517, 0.6763], ["O", 0.9293, 0.7911, 0.8061], ["O", 0.9312, 0.1913, 0.9075], ["O", 0.6415, 0.7821, 0.654], ["Ta", 0.098, 0.9623, 0.9367], ["O", 0.4208, 0.6581, 0.7963], ["O", 0.8299, 0.1533, 0.9601], ["O", 0.9254, 0.3513, 0.8613], ["O", 0.4188, 0.0867, 0.8749], ["O", 0.7977, 0.5618, 0.6964], ["O", 0.6605, 0.3359, 0.9568]]}, "definitions": "The barrier for holes is the channel's valence edge less the insulator's, and that for electrons is the insulator's conduction edge less the channel's. By our own rule, the glass's valence edge passes over one filled level for every 20 anions, which in oxides usually puts it 0.2 to 0.7 eV under the highest, and with nitrogen can put it further. Its conduction edge passes over up to as many empty levels that are spread over fewer than ten atoms.", "notes_on_the_results": {"known_limit": "Against 12 measured cases on GaN and SiC, ten of this method's conduction edges were within about 0.8 eV, as often high as low. MgO's was about 3 eV too low, and that of an oxide of Al and Ti 1.5 eV too high. So a change in the barrier for electrons between insulators was no better than predicting none. Where our DFT code holds a lanthanide's 4f shell in the core, it uses pslibrary's PAW files with an added f projector. That projector was set by agreement with VASP, so a repeat in VASP isn't wholly independent. "}, "run_times": ["r²SCAN and HSE06 on the channel's crystal in our DFT code (4 atoms): 11 s on 16 vCPUs (Intel Xeon).", "melt, quench and vibrations of the glass with PET-MAD, 6 runs (96 atoms): 2,187 to 2,338 s each on 4 vCPUs (AMD EPYC).", "r²SCAN relaxation of the glass in our DFT code, 6 runs (96 atoms): 128 to 1,449 s each on 16 vCPUs (AMD EPYC, Intel Xeon).", "levels of the glass in our DFT code, once with HSE06 and twice with dielectric-dependent PBE0, 6 runs (96 atoms): 197 to 603 s each on 16 vCPUs (AMD EPYC, Intel Xeon).", "melt and quench of the insulator on the channel with PET-MAD, 10 runs (273 atoms): 605 to 2,286 s each on 16 vCPUs (AMD EPYC, Intel Xeon).", "r²SCAN relaxation of the stack in our DFT code, 10 runs (363 atoms): 354 to 879 s each on 16 vCPUs (AMD EPYC, Intel Xeon)."]}